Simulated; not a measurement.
{"what": "The passage of one Pb atom through monolayer h-BN with a single B vacancy.", "series": ["Metals through monolayer h-BN with a single B vacancy (the metal changes)", "Pb through openings in monolayer h-BN (the opening changes)"], "method": "Plane-wave PAW DFT in our DFT code, with a smooth cutoff about 510 eV, Gaussian smearing of 0.01 eV, a dipole correction and a search for lower electronic states at each minimum and top. Structures, and every value that names no other method, are from r²SCAN+rVV10 on Γ alone, at its own lattice constant. The values of HSE06+rVV10, rev-vdW-DF2, RPBE are single points at those structures, and not their own minima or saddles. HSE06's rVV10 has our DFT code's own fitted damping. RPBE has no dispersion. The periodic cell is neutral, with one guest, and the sheet free-standing, with no substrate, metal film or field. Energies are static, with no zero-point or thermal terms, and with collinear spin and no spin–orbit coupling.", "search": "The learned potential PET-MAD-S 1.6 proposed the structures: it dropped the atom on up to ten spots of each face (or of one, where they're alike) and put it at 16 random places in the sheet, all within 2.3 Å of the defect's middle, and relaxed 14 ways through, of which 1 had its minima relaxed in DFT. The minima and tops given here were then relaxed in r²SCAN+rVV10, with every atom free and the cell fixed, the tops by a climbing elastic band. The atom was also dropped into the widest channel in r²SCAN+rVV10 itself. The path is the lowest over all those hops, which may be joined through copies by symmetry. Hops that looked far lower than the highest weren't climbed. No path was tried on which the atom stays behind in place of one of the sheet's, so a lower route may exist.", "lab_check": "The barriers are unchecked, as we found no measured one for a metal's passage through a known opening. Against related measurements, mostly on supported sheets or bulk crystals, r²SCAN+rVV10 missed two of our marks. Taking a top under the free atom's energy plus 0.3 eV as passable, it gave 4 of 5 reported outcomes (3 of them inferred with DFT's help), but not the only one that was blocked, Au at bilayer silica. For K on graphene it gave a binding 46% (0.46 eV) stronger, and a height just over 7% lower, than those on graphite, against marks of 25% and 7%. It met our marks on 6 bond lengths in graphene's holes (1.2% off on average; 4 are EXAFS fits of N-doped carbon powders) and on adatoms' sites and magnetism (5 of 6 right, but not Co's site).", "known_errors": "The search can miss a lower path or minimum. A second one, with other random starts and twice the effort, moved 5 of 58 random cases' barriers by over 0.1 eV: one down by 0.4 eV (53%), and four up by 8 to 14%. Another learned potential led DFT to a barrier over 0.1 eV lower in 2 of 27 (by 4 to 5%), and to such a deeper minimum in 1 of 28 (by 7% of its binding). Cells about twice as large moved 10 barriers by 0.05 eV on average (1.5% of their mean, but 45% of the smallest), and their binding energies by up to 7%, though the cases that depend most on the k-mesh weren't among them. In 4 cases VASP, on the same structures, differed by up to 0.02 eV in the barrier (at most 8%) and up to 0.13 eV in the binding energy (29% of that one).", "definitions": "A minimum counts if the guest has pulled none of the sheet's atoms from its place and lies within 3.1 Å of the defect's axis, or else only where no other was found. A landing is the lowest such one that an atom dropped from that side relaxed into, which can lie within the sheet, or at which the proposed paths stopped at over 0.5 Å from the middle on that side, if the way from there has the same top. A barrier is the path's top over that landing, so it leaves out the energy to get away again afterwards. The binding energy is the free atom's and the empty sheet's, less that of the deepest minimum that counts, which needn't lie on the path. A height is over the sheet's middle plane, as that lies about the atom. The solid metal is fcc Pb.", "empty_sheet": {"cell": "N36B35", "unstrained_lattice_constant_A": 2.499, "faces_are_alike": true, "widest_straight_channel_radius_to_the_nuclei_A": 1.56, "buckling_A": 0.51, "cell_moment_muB": {"r²SCAN+rVV10": 1.0, "HSE06+rVV10": 1.0, "rev-vdW-DF2": 1.0, "RPBE": 1.0}, "highest_filled_and_lowest_empty_level_from_the_upper_vacuum_eV": {"r²SCAN+rVV10": [-6.07, -4.8], "HSE06+rVV10": [-6.62, -4.47]}, "about": "This is the lowest form that was found from starts near the plain cut. One whose atoms have hopped to other sites could be lower.", "largest_move_as_the_opening_relaxed_A": 0.3}, "free_atom_moment_muB": {"r²SCAN+rVV10": 2.0, "HSE06+rVV10": 2.0, "rev-vdW-DF2": 2.0, "RPBE": 2.0}, "outcome": "In r²SCAN+rVV10 the opening holds the atom 5.8 eV more tightly than the perfect sheet does, so getting away costs more than passing.", "energies": {"barrier_from_above_eV": {"r²SCAN+rVV10": 4.7, "HSE06+rVV10": 4.47, "rev-vdW-DF2": 4.57, "RPBE": 4.47}, "binding_energy_eV": {"r²SCAN+rVV10": 6.3, "HSE06+rVV10": 6.42, "rev-vdW-DF2": 6.54, "RPBE": 5.79}, "top_over_the_free_atom_eV": {"r²SCAN+rVV10": -1.6, "HSE06+rVV10": -1.95, "rev-vdW-DF2": -1.97, "RPBE": -1.32}, "deepest_minimum_over_the_solid_metal_eV": {"r²SCAN+rVV10": -3.2}, "top_over_the_solid_metal_eV": {"r²SCAN+rVV10": 1.5}, "deepest_minimum_over_an_adatom_on_the_perfect_sheet_eV": {"r²SCAN+rVV10": -5.77, "HSE06+rVV10": -5.92, "rev-vdW-DF2": -6.05, "RPBE": -5.78}, "top_over_an_adatom_on_the_perfect_sheet_eV": {"r²SCAN+rVV10": -1.07, "HSE06+rVV10": -1.44, "rev-vdW-DF2": -1.48, "RPBE": -1.3}}, "agreement": {"barrier_from_above": "The 4 functionals span 0.23 eV (5% of r²SCAN+rVV10's value), and agree on the sign.", "binding_energy": "The 4 functionals span 0.75 eV (12% of r²SCAN+rVV10's value), and agree on the sign.", "top_over_the_free_atom": "The 4 functionals span 0.65 eV (41% of r²SCAN+rVV10's value), and agree on the sign."}, "rates": {"about": "log₁₀ of the passages a second of an atom at the upper landing, by Arrhenius's law with an assumed, and not calculated, attempt frequency of 10¹³ per second. It leaves out getting away on the far side, and the atom's leaving by easier ways.", "at_100_C": {"r²SCAN+rVV10": -50.5, "HSE06+rVV10": -47.4, "rev-vdW-DF2": -48.7, "RPBE": -47.4, "spread_in_decades": 3.1}, "at_400_C": {"r²SCAN+rVV10": -22.2, "HSE06+rVV10": -20.5, "rev-vdW-DF2": -21.2, "RPBE": -20.5, "spread_in_decades": 1.7}}, "landing_from_above": {"height_A": 1.82, "nearest_neighbours_A": {"N": [2.19, 2.26, 2.27]}, "guest_hirshfeld_moment_muB": 0.0, "guest_bader_charge_e": 1.14, "largest_move_of_a_sheet_atom_A": 1.14, "cell_moment_muB": {"r²SCAN+rVV10": 1.0, "HSE06+rVV10": 1.0, "rev-vdW-DF2": 1.0, "RPBE": 1.0}, "highest_filled_and_lowest_empty_level_from_the_upper_vacuum_eV": {"r²SCAN+rVV10": [-5.34, -4.95], "HSE06+rVV10": [-5.86, -4.77]}}, "top_of_the_path": {"height_A": -0.63, "nearest_neighbours_A": {"N": [2.06, 2.06, 2.06]}, "guest_hirshfeld_moment_muB": 0.29, "guest_bader_charge_e": 1.37, "largest_move_of_a_sheet_atom_A": 1.62, "cell_moment_muB": {"r²SCAN+rVV10": 1.0, "HSE06+rVV10": 1.0, "rev-vdW-DF2": 1.0, "RPBE": 1.0}, "highest_filled_and_lowest_empty_level_from_the_upper_vacuum_eV": {"r²SCAN+rVV10": [-3.42, -2.48], "HSE06+rVV10": [-3.8, -2.28]}, "energy_of_bending_the_sheet_alone_eV": 2.5}, "path": {"about": "From above to below, in r²SCAN+rVV10. Energies count from the landing from above, and the images' include the smearing's entropy.", "steps": [{"minimum_eV": 0.0, "height_A": 1.82, "nearest_neighbours_A": {"N": [2.19, 2.26, 2.27]}}, {"hop": "climbed", "top_eV": 4.7, "images_height_A": [1.82, 1.76, 1.65, 1.47, 0.66, -0.63, -1.65, -1.82], "images_eV": [0.0, 0.15, 0.56, 1.14, 2.77, 4.7, 0.43, 0.0], "images_cell_moment_muB": [1.0, 1.0, 1.0, 1.0, 1.0, 1.0, 1.0, 1.0]}, {"minimum_eV": 0.0, "height_A": -1.82, "nearest_neighbours_A": {"N": [2.19, 2.26, 2.27]}}], "crosses_this_far_from_the_axis_A": 0.0}, "structures": {"about": "Cartesian positions in Å, from r²SCAN+rVV10, of the guest and of 24 of the sheet's atoms about its way.", "cell": [[14.996, 0.0, 0.0], [-7.498, 12.987, 0.0], [0.0, 0.0, 14.0]], "empty": ["N 1.34 -0.78 0.00", "B -1.26 2.16 0.10", "N 0.02 1.59 0.26", "N -1.25 3.62 0.09", "B 1.22 -2.18 0.00", "N 2.50 -2.89 0.01", "B 2.50 0.03 0.00", "N 3.75 -0.72 -0.01", "B 1.28 2.18 0.10", "N 2.52 1.46 0.01", "B 0.00 4.34 0.08", "N 1.26 3.63 0.08", "B 3.74 -2.16 0.00", "B 3.76 2.18 0.00", "N -3.76 -0.73 -0.09", "B -3.75 -2.17 -0.08", "N -2.51 -2.91 -0.08", "B -2.50 0.01 -0.10", "N -1.37 -0.81 -0.26", "B -3.75 2.16 0.00", "N -2.50 1.44 0.00", "B 0.00 -4.35 0.00", "B -1.25 -2.20 -0.10", "N -0.01 -2.91 -0.02"], "landing_from_above": ["Pb 0.06 0.04 2.20", "N 1.39 -0.76 0.54", "B -1.25 2.17 0.31", "N 0.04 1.59 0.56", "N -1.25 3.60 0.06", "B 1.24 -2.17 0.29", "N 2.49 -2.89 0.05", "B 2.54 0.01 0.20", "N 3.77 -0.72 -0.01", "B 1.27 2.20 0.21", "N 2.52 1.46 0.14", "B 0.00 4.33 -0.04", "N 1.26 3.63 -0.02", "B 3.75 -2.16 -0.04", "B 3.76 2.17 -0.03", "N -3.77 -0.73 0.06", "B -3.76 -2.17 -0.02", "N -2.52 -2.90 0.05", "B -2.54 -0.05 0.45", "N -1.45 -0.84 0.88", "B -3.74 2.15 0.15", "N -2.50 1.43 0.38", "B -0.01 -4.32 0.13", "B -1.32 -2.18 0.44", "N -0.02 -2.88 0.36"], "top_of_the_path": ["Pb 0.00 0.00 -1.30", "N 1.78 -1.03 -1.30", "B -1.28 2.35 -0.67", "N 0.00 2.06 -1.30", "N -1.27 3.66 -0.07", "B 1.40 -2.28 -0.67", "N 2.53 -2.93 -0.06", "B 2.67 -0.07 -0.67", "N 3.80 -0.73 -0.06", "B 1.28 2.35 -0.67", "N 2.50 1.44 -0.58", "B 0.00 4.35 0.07", "N 1.27 3.66 -0.07", "B 3.77 -2.18 0.07", "B 3.73 2.15 -0.18", "N -3.80 -0.73 -0.06", "B -3.77 -2.18 0.07", "N -2.53 -2.93 -0.06", "B -2.67 -0.07 -0.67", "N -1.78 -1.03 -1.30", "B -3.73 2.15 -0.18", "N -2.50 1.44 -0.58", "B 0.00 -4.31 -0.18", "B -1.40 -2.28 -0.67", "N 0.00 -2.88 -0.58"]}, "run_times": ["relaxation with r²SCAN+rVV10 in our DFT code (2 atoms): 4 s on 8 vCPUs (AMD EPYC).", "starting structures, relaxed by the learned potential PET-MAD-S 1.6 (71 atoms): 75 s on 4 vCPUs (AMD EPYC).", "r²SCAN+rVV10 relaxations in our DFT code, with searches for lower electronic states, 17 runs (71 to 72 atoms): 71 to 225 s each on 16 vCPUs (AMD EPYC).", "a search for resting places and paths, by the learned potential PET-MAD-S 1.6 (72 atoms): 455 s on 8 vCPUs (AMD EPYC).", "r²SCAN+rVV10 climbing elastic band in our DFT code, with a search for lower electronic states at its top (72 atoms): 962 s on 16 vCPUs (AMD EPYC).", "single points in our DFT code, with searches for lower electronic states, by r²SCAN+rVV10, rev-vdW-DF2, RPBE, 4 runs (1 to 72 atoms): 140 to 259 s each on 16 vCPUs (AMD EPYC, Intel Xeon).", "HSE06+rVV10 single point in our DFT code, started from r²SCAN+rVV10's, with searches for lower electronic states, 4 runs (1 to 72 atoms): 18 to 31 s each on one H200.", "single points in our DFT code, with searches for lower electronic states, by r²SCAN+rVV10 (71 atoms): 45 s on 16 vCPUs (AMD EPYC).", "r²SCAN+rVV10 relaxation of the solid metal in our DFT code (1 atoms): 18 s on 8 vCPUs (AMD EPYC)."]}